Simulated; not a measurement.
{"formula": "K2ReH9", "space_group": "P-62m", "property": "relaxed structure and ground state", "method": {"name": "PBE", "program": "dft", "in_general": "The crystal is relaxed with density functional theory in a plane-wave PAW code, using PBE, a GGA functional, with spin. DFT starts from a learned potential's guess (PET-MAD or PET-OMat) where that lies near the starting structure, and from the starting structure too where the guess goes far. A few collinear magnetic orders are tried wherever a moment survives, and the relaxation keeps the starting symmetry unless such an order lowers it. All this is at 0 K, for perfectly ordered crystals, without zero-point energy, spin–orbit coupling, a Hubbard U or long-range dispersion forces."}, "values": {"volume_Å3_per_atom": 12.48, "density_g_per_cm3": 3.03, "formation_energy_eV_per_atom": -0.269, "band_gap_eV": 5.22, "least_direct_gap_eV": 5.31, "magnetic_order": "none"}, "structure": {"cell": {"a": 9.614, "c": 5.611}, "sites": [["K", "3f", 0.408, 0, 0], ["K", "3g", 0.7376, 0, 0.5], ["Re", "1a", 0, 0, 0], ["Re", "2d", "1/3", "2/3", 0.5], ["H", "3f", 0.8249, 0, 0], ["H", "6i", 0.1264, 0, 0.2137], ["H", "6k", 0.144, 0.5109, 0.5], ["H", "12l", 0.2232, 0.6907, 0.2807]], "relaxed_in": "PBE", "starting_structure": "a measured one from the Crystallography Open Database", "before_relaxation": {"space_group": "P-62m", "cell": {"a": 9.599, "c": 5.549}, "sites": [["K", "3f", 0.4124, 0, 0], ["K", "3g", 0.7373, 0, 0.5], ["Re", "1a", 0, 0, 0], ["Re", "2d", "1/3", "2/3", 0.5], ["H", "3f", 0.825, 0, 0], ["H", "6i", 0.1288, 0, 0.2077], ["H", "6k", 0.1442, 0.5127, 0.5], ["H", "12l", 0.2238, 0.6916, 0.2805]]}}, "measured": ["Measured at an unlisted temperature: a = 9.599 Å and c = 5.549 Å (Bronger et al., Zeitschrift für anorganische und allgemeine Chemie 625, 1143, 1999; COD 1520899). The relaxed volume is 1.4% larger. In the measured cell, the relaxed fractional coordinates put every atom within 0.05 Å of its measured place."], "notes_on_the_results": {"notes": ["Relaxed K₂ReH₉: space group P-62m, 36 atoms in the primitive cell, 12.48 Å³ per atom, 3.03 g/cm³", "Neighbours: K1 has 14 H at 2.94 to 3.07 Å. K2 has 14 H at 2.70 to 3.12 Å. Re1 and Re2 have 9 H at 1.68 to 1.71 Å [ReH₉ tricapped trigonal prism]. H1 has 1 Re at 1.68 Å and 2 K at 2.93 Å. H2 and H4 have 1 Re at 1.71 Å and 3 K at 2.70 to 3.03 Å. H3 has 1 Re at 1.68 Å and 4 K (2 at 3.07, 1 at 3.11 and 1 at 3.12 Å). The shortest K–Re distance is 3.59 Å.", "Formation energy: −0.269 eV per atom, from bcc K (space group Im-3m), hcp Re (space group P6_3/mmc) and H₂ molecules.", "Magnetism: no moments survive from a start with parallel spins.", "Band gap (PBE): 5.22 eV, indirect, from L to Γ. The least direct gap is 5.31 eV, at H."]}, "run_times": {"this_calculation": ["The learned potential PET-MAD, first guess at the structure, which DFT may not use (36 atoms): 11 s on 4 vCPUs (AMD EPYC).", "PBE single point, 2 runs (36 atoms): 32 s (112 k-points) and 43 s (36 k-points, spin-polarised) on 4 vCPUs (AMD EPYC).", "PBE relaxation (36 atoms, 36 k-points, 7 steps): 44 s on 4 vCPUs (AMD EPYC).", "PBE single point with band energies, 2 runs (36 atoms, 36 k-points): 9 s (bands at 46 k-points) and 11 s (bands at 35 k-points) on 16 vCPUs (AMD EPYC).", "Together these used 14 vCPU-minutes."]}}